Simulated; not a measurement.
{"material": "amorphous SiO₂/largely crystalline HfO₂ with an oxide layer of 75% Cs and 25% Pb", "family": "dipole layers between amorphous silica and largely crystalline hafnia", "design": {"dopant": "Cs", "codopant": "Pb", "share": 25}, "added_cations_1e14_per_cm2": {"Cs": 5.44, "Pb": 1.81}, "method": "Learned potentials made this structure. NEP89 quenched the two films, and PET-MAD relaxed them, and then, with every mass set to 25 u, melted the middle of the stack at 5000 K, held it at 3200 K for 4.5 ps, cooled it to 1400 K in 9 ps and then to 100 K, and relaxed it. r²SCAN at 500 eV (PAW, Γ point, dipole correction) then relaxed it for up to 12 steps, towards 0.12 eV/Å. Atoms tagged 0 stayed where the potentials put them, and those tagged 2 moved as one body. The undoped stacks' and crystalline oxides' values were calculated beforehand in the DFT code, with the same PAW files. A threshold shift is the vacuum step of a blank, which is the same stack with a layer of HfO₂, less this stack's.", "check_against_measurements": "This method missed its check: for six elements, differences between mean shifts were 0.32 V off, where 0.25 was allowed and predicting no change gives 0.44. That supports a large change's direction, and not its size. The other quantities are unchecked. No measured shift was compared for Cs. No measured shift was compared for Pb.", "limits": "There is no silicon channel, gate metal or fixed charge, and the layer was put at the interface by hand. The potentials have no explicit long-range electrostatics. PET-MAD's energies favour large dipoles more than r²SCAN's do, so it probably exaggerates differences between layers. The slab's free faces can set its gap. The melt's height is fixed by an assumed volume for each oxide, which the added thickness mostly repeats.", "note": "This is one small glass. Its step scatters from glass to glass by 0.6 to 1.2 V, depending on the layer, so only the mean of many is a prediction. A state's shares are as the DFT code divides it among the atoms, and another division would give other shares.", "zero_of_the_shifts": "The blank only adds HfO₂ to HfO₂, which should shift nothing, yet its vacuum step lies 0.26 ± 0.05 V from that of the stack with no layer, for an unknown cause. So the zero of these shifts is unsure by about that much, and those from the blank were mostly more negative than the measured ones.", "threshold_shift_of_all_cells_V": {"mean": -2.036, "standard_error": 0.105, "cells": 127, "mean_from_the_stack_with_no_layer": -1.767}, "r2SCAN": {"vacuum_step_hafnia_less_silica_eV": 1.715, "slab_gap_eV": 2.459, "highest_filled_state_shares": {"O": 0.95, "Si": 0.0, "Hf": 0.05, "Cs": 0.0, "Pb": 0.0}, "lowest_empty_state_shares": {"O": 0.71, "Si": 0.26, "Hf": 0.0, "Cs": 0.02, "Pb": 0.01}, "threshold_shift_V": -3.176, "largest_force_left_eV_per_angstrom": 0.093, "dopants": {"Cs": {"effective_coordination_number": 5.32, "oxygen_bond_angstrom": 3.044, "share_of_its_oxygens_on_Si": 0.62, "share_of_its_oxygens_on_Hf": 0.47}, "Pb": {"effective_coordination_number": 3.64, "oxygen_bond_angstrom": 2.296, "share_of_its_oxygens_on_Si": 0.29, "share_of_its_oxygens_on_Hf": 0.71}}, "Si_O_Si_bridges": 45, "oxygens_on_one_Si": 6, "O_O_bonds": 0}, "structure_from_the_learned_potentials": {"cell_angstrom": [10.5, 10.5, 30.0], "elements": "O Si O O O O O O O O O O O Si Si Si O O Si Si O O O O Si Si O Si Si O Si O Si O O O O Si O Si Si O O O Si O O O O O Si O O O O O O O Si O Si O Si O O Si Si Si Si O O O Hf O O Hf Hf O O O O O O O O O O O O Hf O O O Hf O Hf O O O O O O Hf O Hf O O Hf Hf Hf O O Hf O O O Hf Hf O O O O Hf O Hf Hf O Hf O Hf O Hf O O Hf Hf O O O Hf O O O Hf O O Cs Cs Cs O Cs Pb O Cs Pb O Cs", "tags": "0110011100010000110011011111000110010011100000101001011000011110001100111112112222211121222111121121222111221121222211221121212211222112221112121111111111111", "positions_angstrom": [[9.02, 7.674, 5.98], [9.004, 8.87, 11.996], [3.454, 7.176, 10.333], [6.569, 7.898, 8.59], [5.704, 0.952, 7.632], [10.265, 9.841, 11.636], [5.459, 8.71, 11.365], [2.637, 1.898, 9.319], [7.184, 9.766, 6.042], [5.627, 4.313, 5.414], [6.888, 3.154, 7.299], [1.358, 3.406, 11.055], [9.786, 10.264, 5.94], [10.114, 6.482, 6.318], [3.222, 9.884, 6.26], [6.782, 3.162, 5.671], [1.205, 3.722, 14.688], [10.383, 6.047, 14.928], [4.653, 4.762, 6.68], [9.652, 3.538, 5.955], [5.789, 6.25, 10.438], [1.073, 6.034, 10.513], [3.261, 10.345, 7.812], [5.904, 2.637, 9.676], [4.755, 7.277, 11.234], [2.42, 6.185, 9.622], [1.883, 10.0, 10.154], [0.713, 5.038, 13.967], [9.175, 4.836, 8.577], [6.327, 1.685, 5.18], [5.993, 0.391, 6.108], [7.018, 10.138, 9.841], [1.431, 9.811, 11.738], [0.166, 2.249, 5.813], [3.303, 5.57, 6.255], [9.4, 7.866, 13.162], [5.41, 5.811, 7.646], [2.508, 6.942, 6.672], [1.852, 8.267, 12.092], [5.52, 2.456, 11.276], [7.745, 8.802, 9.266], [2.224, 7.022, 8.265], [3.272, 8.268, 6.18], [9.987, 6.098, 7.91], [8.67, 9.215, 6.471], [1.891, 0.118, 5.639], [8.522, 8.139, 10.551], [4.352, 3.371, 7.516], [5.466, 0.821, 11.597], [10.084, 5.055, 5.508], [0.534, 0.724, 6.342], [9.672, 4.388, 10.042], [1.067, 7.062, 5.961], [1.961, 0.376, 12.763], [6.456, 3.122, 12.322], [8.748, 9.251, 8.092], [8.274, 3.358, 5.099], [9.363, 3.619, 7.538], [5.638, 2.512, 8.105], [3.955, 2.99, 11.325], [6.371, 10.034, 11.337], [4.184, 7.056, 12.778], [0.37, 4.7, 11.102], [4.597, 10.316, 5.54], [0.81, 0.624, 7.972], [6.348, 6.304, 8.846], [2.766, 3.208, 10.254], [2.57, 7.294, 13.167], [2.168, 0.381, 8.862], [7.698, 5.417, 8.841], [2.151, 7.958, 14.594], [2.969, 4.647, 9.466], [2.289, 6.847, 20.986], [0.036, 8.406, 16.911], [1.241, 0.871, 16.291], [1.952, 0.819, 24.468], [4.135, 9.789, 19.721], [3.453, 8.465, 21.149], [3.701, 7.218, 24.9], [3.701, 10.025, 24.841], [7.2, 10.027, 24.849], [7.203, 1.968, 24.899], [3.702, 4.775, 24.846], [8.096, 2.478, 18.927], [0.193, 0.013, 18.677], [1.838, 2.687, 18.824], [8.942, 4.822, 22.892], [1.995, 5.782, 13.226], [8.95, 7.543, 23.085], [8.951, 0.821, 24.471], [5.45, 10.07, 22.887], [4.162, 0.818, 18.038], [5.417, 3.716, 19.017], [7.189, 9.268, 19.296], [9.344, 5.192, 19.948], [1.952, 6.07, 24.473], [9.093, 1.783, 15.96], [6.892, 6.09, 20.517], [8.94, 10.07, 22.887], [5.485, 8.509, 18.802], [7.199, 4.778, 24.854], [5.45, 4.822, 22.892], [5.453, 0.82, 24.472], [3.762, 3.336, 21.299], [5.469, 4.753, 20.739], [7.464, 8.594, 21.184], [3.701, 1.966, 24.899], [0.202, 3.406, 23.373], [9.741, 0.083, 16.861], [2.124, 2.438, 20.761], [1.949, 4.817, 22.89], [9.763, 9.864, 14.935], [3.703, 8.655, 23.37], [1.952, 2.291, 23.081], [5.452, 7.543, 23.087], [1.949, 10.066, 22.886], [0.133, 8.085, 14.937], [8.676, 6.916, 20.849], [0.199, 10.025, 24.838], [0.202, 7.218, 24.899], [2.504, 9.278, 18.523], [0.226, 3.001, 21.251], [0.202, 8.655, 23.369], [3.803, 5.806, 20.45], [7.202, 3.411, 23.376], [0.49, 8.449, 18.963], [7.203, 7.219, 24.901], [3.702, 3.406, 23.372], [8.925, 7.971, 19.108], [8.88, 3.392, 20.477], [0.203, 1.966, 24.898], [8.95, 6.072, 24.476], [5.454, 2.293, 23.087], [7.101, 3.451, 21.314], [2.117, 0.838, 18.104], [5.453, 6.071, 24.477], [8.952, 2.294, 23.085], [0.2, 4.776, 24.844], [6.03, 0.358, 19.818], [6.127, 1.998, 18.483], [6.158, 2.37, 16.543], [1.952, 7.54, 23.083], [0.264, 7.945, 21.083], [7.201, 8.66, 23.373], [1.582, 6.806, 19.154], [2.694, 0.651, 20.319], [8.358, 4.959, 17.168], [3.032, 4.977, 17.521], [7.435, 5.557, 13.092], [7.828, 10.217, 17.514], [3.8, 2.304, 14.352], [0.261, 1.608, 14.199], [10.262, 4.76, 12.593], [9.212, 1.553, 9.979], [7.193, 1.03, 15.261], [7.667, 9.827, 12.323], [4.462, 8.918, 16.14]]}, "structure_after_r2SCAN": {"cell_angstrom": [10.5, 10.5, 30.0], "elements": "O Si O O O O O O O O O O O Si Si Si O O Si Si O O O O Si Si O Si Si O Si O Si O O O O Si O Si Si O O O Si O O O O O Si O O O O O O O Si O Si O Si O O Si Si Si Si O O O Hf O O Hf Hf O O O O O O O O O O O O Hf O O O Hf O Hf O O O O O O Hf O Hf O O Hf Hf Hf O O Hf O O O Hf Hf O O O O Hf O Hf Hf O Hf O Hf O Hf O O Hf Hf O O O Hf O O O Hf O O Cs Cs Cs O Cs Pb O Cs Pb O Cs", "tags": "0110011100010000110011011111000110010011100000101001011000011110001100111112112222211121222111121121222111221121222211221121212211222112221112121111111111111", "positions_angstrom": [[9.02, 7.674, 5.98], [8.987, 8.836, 11.967], [3.494, 7.168, 10.293], [6.569, 7.898, 8.59], [5.704, 0.952, 7.632], [10.276, 9.757, 11.587], [5.451, 8.707, 11.36], [2.659, 1.885, 9.33], [7.184, 9.766, 6.042], [5.627, 4.313, 5.414], [6.888, 3.154, 7.299], [1.363, 3.41, 11.038], [9.786, 10.264, 5.94], [10.114, 6.482, 6.318], [3.222, 9.884, 6.26], [6.782, 3.162, 5.671], [1.142, 3.695, 14.64], [10.4, 6.059, 14.85], [4.653, 4.762, 6.68], [9.652, 3.538, 5.955], [5.806, 6.241, 10.43], [1.082, 6.03, 10.487], [3.261, 10.345, 7.812], [5.89, 2.63, 9.666], [4.771, 7.262, 11.231], [2.438, 6.178, 9.621], [1.888, 9.949, 10.108], [0.706, 5.024, 13.919], [9.175, 4.836, 8.577], [6.327, 1.685, 5.18], [5.993, 0.391, 6.108], [6.993, 10.146, 9.812], [1.439, 9.759, 11.694], [0.166, 2.249, 5.813], [3.303, 5.57, 6.255], [9.314, 7.782, 13.099], [5.41, 5.811, 7.646], [2.508, 6.942, 6.672], [1.867, 8.217, 12.043], [5.526, 2.454, 11.274], [7.734, 8.812, 9.261], [2.224, 7.022, 8.265], [3.272, 8.268, 6.18], [9.987, 6.098, 7.91], [8.67, 9.215, 6.471], [1.891, 0.118, 5.639], [8.497, 8.124, 10.52], [4.352, 3.371, 7.516], [5.454, 0.821, 11.573], [10.084, 5.055, 5.508], [0.534, 0.724, 6.342], [9.686, 4.383, 10.022], [1.067, 7.062, 5.961], [1.977, 0.348, 12.678], [6.538, 3.111, 12.247], [8.748, 9.251, 8.092], [8.274, 3.358, 5.099], [9.363, 3.619, 7.538], [5.638, 2.512, 8.105], [3.971, 3.005, 11.333], [6.362, 10.034, 11.318], [4.186, 7.014, 12.754], [0.377, 4.702, 11.085], [4.597, 10.316, 5.54], [0.81, 0.624, 7.972], [6.348, 6.304, 8.846], [2.778, 3.204, 10.265], [2.567, 7.256, 13.141], [2.168, 0.381, 8.862], [7.698, 5.417, 8.841], [2.14, 7.928, 14.548], [2.983, 4.638, 9.454], [2.078, 6.856, 20.801], [-0.131, 8.452, 16.746], [1.126, 0.897, 16.049], [1.733, 0.93, 24.209], [3.958, 9.78, 19.51], [3.243, 8.502, 20.9], [3.482, 7.329, 24.641], [3.482, 10.136, 24.581], [6.981, 10.138, 24.589], [6.984, 2.079, 24.64], [3.482, 4.886, 24.586], [7.909, 2.472, 18.74], [0.053, 0.082, 18.444], [1.668, 2.75, 18.581], [8.722, 4.933, 22.633], [2.008, 5.735, 13.17], [8.731, 7.654, 22.825], [8.732, 0.932, 24.211], [5.231, 10.181, 22.628], [4.024, 0.925, 17.691], [5.209, 3.803, 18.751], [7.018, 9.328, 19.045], [9.106, 5.222, 19.737], [1.733, 6.181, 24.214], [9.002, 1.787, 15.716], [6.67, 6.181, 20.287], [8.721, 10.182, 22.627], [5.326, 8.543, 18.548], [6.98, 4.888, 24.595], [5.231, 4.932, 22.632], [5.234, 0.931, 24.213], [3.532, 3.426, 21.028], [5.261, 4.836, 20.489], [7.248, 8.674, 20.918], [3.482, 2.077, 24.639], [-0.017, 3.517, 23.113], [9.637, 0.079, 16.644], [1.922, 2.482, 20.53], [1.73, 4.928, 22.631], [9.767, 9.882, 14.674], [3.484, 8.766, 23.11], [1.733, 2.402, 22.822], [5.232, 7.654, 22.828], [1.73, 10.177, 22.626], [0.103, 8.101, 14.841], [8.444, 6.963, 20.633], [-0.02, 10.136, 24.579], [-0.017, 7.329, 24.639], [2.381, 9.334, 18.271], [0.031, 3.078, 20.998], [-0.017, 8.766, 23.109], [3.597, 5.886, 20.19], [6.982, 3.522, 23.116], [0.308, 8.527, 18.843], [6.984, 7.33, 24.642], [3.483, 3.518, 23.113], [8.76, 8.035, 18.897], [8.657, 3.422, 20.293], [-0.016, 2.077, 24.638], [8.731, 6.183, 24.216], [5.235, 2.404, 22.827], [6.857, 3.529, 21.057], [2.009, 0.909, 17.873], [5.233, 6.182, 24.217], [8.732, 2.406, 22.825], [-0.019, 4.887, 24.584], [5.843, 0.404, 19.531], [5.922, 2.084, 18.259], [6.115, 2.449, 16.321], [1.732, 7.651, 22.824], [0.063, 8.05, 20.871], [6.982, 8.771, 23.113], [1.358, 6.859, 18.967], [2.579, 0.722, 20.034], [8.692, 4.655, 16.908], [2.876, 5.106, 17.362], [7.378, 5.499, 13.291], [7.689, 10.212, 17.181], [3.681, 2.266, 14.466], [0.168, 1.602, 14.045], [10.24, 4.764, 12.553], [9.165, 1.594, 10.237], [7.076, 0.987, 15.122], [7.678, 9.836, 12.271], [4.441, 8.979, 15.942]]}, "run_times": ["melt and quench of 2 cells with the learned potential PET-MAD, 64 runs (157 atoms): 2,016 to 4,639 s each on 4 vCPUs (AMD EPYC, Intel Xeon).", "r²SCAN relaxation, 127 runs (157 atoms): 111 to 1,214 s each on 16 vCPUs (AMD EPYC, Intel Xeon).", "HSE06 single point, 4 runs (157 atoms): 427 to 659 s each on 16 vCPUs (AMD EPYC)."]}